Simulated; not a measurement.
{"reaction": "[ReO₂F₃(HF)] + HF ⇌ [ReOF₅(H₂O)]", "what": "Exchange of hydroxide, oxide or water for HF, to give Re(VII) with 5 × fluoride, at a net charge of 0", "ligand": {"name": "fluoride", "as_a_neutral_molecule": "HF", "SMILES_without_its_movable_protons,_and_with_its_donors_numbered": "[F-:1]"}, "about": "An equilibrium in water at 25 °C and infinite dilution, of the sort that decides what wet etches, cleans and polishes dissolve and keep in solution. A complex here has one central atom, and is given in its lowest form found, with whatever number of bound waters that has. Ions and ligands are crossed to fill series, so many of these species would really precipitate, polymerise or react further, or form too slowly to be seen, and none of that is considered.", "series": ["Exchange of hydroxide, oxide or water for HF, to give M(VII) with 5 × fluoride, at a net charge of 0", "Exchange of hydroxide, oxide or water for L, with a charge of 0, to give Re(VII) with 5 × L, at a net charge of 0", "Exchange of hydroxide, oxide or water for HF, to give Re(VII) with n × fluoride, at a net charge of 0", "Exchange of hydroxide, oxide or water for HF, to give Re(VII) with 5 × fluoride, at a net charge of q"], "method": {"solvent": "There are two models of the water, both inside a continuum. The fuller one gives each solute 12 explicit outer waters, beyond any that are bound to its centre. The other has no outer waters. The continuum has no hydrogen bonds, and hydrates small or highly charged ions too weakly, so without outer waters a reaction that neutralises charge is often too favourable by many powers of ten.", "structures": "The learned potential OrbMol-v2, with a cheap continuum and corrections from DFT, searched the number of bound waters, the donors, the protons' places, the shape and the conformation. The lowest forms were then relaxed in B3LYP-D4 by PySCF, in C-PCM water with SMD's radii, with def2-SVP on H to F, def2-TZVP on heavier atoms (less the main groups' f functions), and diffuse functions on N, chalcogens and halogens. They were ranked by their free energy in ωB97M-V, the main method, less 8 kJ/mol for each bound water, which is our estimate of its gain from outer waters. The lowest was given outer waters, as were any close second and any likely form with one or two more bound waters, which may last only among outer ones. The lowest of those was then taken, by that method and the potential's vibrations, or by DFT's own where those were in doubt. It's used in every method. The model with no outer waters uses the form from which that cluster was begun, which needn't be its own lowest. Except under its clusters, a species is described below as it is with no outer waters.", "outer_waters": "The learned potential searched about 250 arrangements of the outer waters on that form, and B3LYP-D4 relaxed the whole of the likeliest cluster in which the solute keeps its protons and ligands. Its vibrations are from one-sided differences of DFT's forces, less the potential's estimate of their anharmonic error. A solute X has the chemical potential of X(H₂O)₁₂, less that of (H₂O)₁₂ at a twelfth of the liquid's concentration. One minimum so stands for the liquid's many arrangements. Bound waters may come off as it relaxes, which leaves more than 12 outer ones, and those further ones are subtracted at water's own chemical potential. The solute's conformation isn't searched again among the waters, so it may keep an inner hydrogen bond that they would really open. A free ligand, or an ion with only water's ligands, usually has the mean of two or three independent searches. Any CCSD(T) value with outer waters is ωB97M-V's, plus what CCSD(T) changes in the reaction without them, in which each proton is for this counted as H₃O⁺ less H₂O. There is none if a species has another form among the waters.", "free_energies": "All methods share the terms for nuclear motion: a rigid rotor with B3LYP-D4's unscaled harmonic vibrations, from differences of its forces, with Grimme's free-rotor entropy for modes under about 100 cm⁻¹. Small imaginary wavenumbers, which waters' nearly free turns often give, count as real. The terms include the spin's multiplicity and the symmetry number, which for a complex and its clusters is that of its donors on the nearest ideal polyhedron, halved if it's chiral and its ligand isn't. A linear complex has the whole molecule's, if that is larger. Other forms, conformers and orbital degeneracy aren't counted. Solutes are at 1 mol/L, and water is the pure liquid.", "stand_ins": "So it searched again, with a closed-shell element standing in for the centre, for the outer waters of [ReO₂F₃(HF)], and for the outer waters of [ReOF₅(H₂O)]. DFT relaxed both results with the real element, and the second was taken if it was clearly lower or a new form.", "energies": "Final energies are single points by PySCF, in the def2-TZVPD basis with density fitting, in SMD's continuum of water at 25 °C, with SMD18's radii for Br and I and at least 2 Å for each metal. Elements past Kr have def2's scalar-relativistic core potentials, and there is no other relativity, no spin–orbit coupling and no counterpoise correction. The second continuum is C-PCM, with 1.2 times the van der Waals radii (1.32 Å for H, and at least 2.4 Å for metals) and no surface tensions. The values in a vacuum are on the same structures. There most ions with two or more negative charges don't bind their last electrons, which only the basis holds in. CCSD(T) is a composite estimate of its basis limit in a vacuum, with ωB97M-V's solvation energy added: Hartree–Fock in quadruple zeta, MP2's correlation extrapolated from triple and quadruple zeta (both by PySCF), and Psi4's DLPNO-CCSD(T) less its local MP2 in triple zeta, with its normal cut-offs, but for a tight one on pairs and looser ones on triples. The bases are jun-cc-pV(n+d)Z for H, B to F and Al to Cl, cc-pwCVnZ for the d block, and aug-cc-pwCVnZ less its highest diffuse shell for the heavier p block, with core potentials from Cu on. The d block's outer cores and the heavier p block's d shells are correlated, and other cores are frozen. On 14 small reactions of ours, the local approximation was 0.014 eV (0.6% of their mean size) from canonical CCSD(T) on average, and at most 0.04 eV (3%), and bound every complex a little too weakly. The local approximation can err more for a metal's oxo ions than for other species. On seven such reactions it was within 0.04 eV of canonical CCSD(T) for four, and off by 1.0, 2.2 and 2.3 powers of ten for the rest, the last being for HMnO₄'s pKa with no outer waters, which it puts at −2.0 against the canonical −4.3 (about 50% off). ", "water": "With outer waters, a water molecule's chemical potential is the step from (H₂O)₁₂ to (H₂O)₁₃, by the means of about 16 searches of each. Without them, it's that of one molecule in the continuum, at 55.34 mol/L.", "properties": "Charges, spins and Wiberg's bond orders are of ωB97M-V's orbitals in SMD, in intrinsic atomic orbitals that are built on the free atoms' Hartree–Fock orbitals. The frontier levels are that calculation's too, where the lowest empty one is often a diffuse state, and the dipole is about the centre of mass.", "tests": "Of 464 species that were searched again with twice the starts, 13 came out over 14 kJ/mol lower with outer waters, which is 2.5 powers of ten in a constant, and 13 as much higher. The largest fall was 25 kJ/mol. Of 925 searches of outer waters on ions that had several, 1 ended over 25 kJ/mol above their middle one, or the lower of two. Such a stray is left out, but wouldn't be noticed in a complex with a ligand, which nearly always has only one. In 189 reactions with no outer waters, ωB97M-V/def2-QZVPPD was 2.9 kJ/mol from the main method on average (4.2% of their free energies' mean size). In 189 reactions with no outer waters, ωB97M-V by Psi4 was 0.9 kJ/mol from the main method on average (1.3% of their free energies' mean size).", "runs": "The runs below include those on rival forms, whose warnings needn't apply to the forms that are used."}, "doubts": ["Some of these results are doubtful; see the notes after them."], "no_value_with_outer_waters": "No cluster of [ReO₂F₃(HF)] lasted in DFT: in 5 attempts, a hydroxide or hydronium ion split off.", "results": [{"model": "with no outer waters", "equation": "[ReO₂F₃(HF)] + HF ⇌ [ReOF₅(H₂O)]", "known_error": "We found too few measured constants of this sort to check it. As a rough guide, this is the check of our binding constants. Against 553 binding constants that were measured, or follow from measured constants, ωB97M-V's values with no outer waters were 9.3 powers of ten off on average (185% of their mean size), with a mean error of +9.3.", "log₁₀ K of exchange": {"ωB97M-V": -14.5, "PBE0-D3(BJ)": -15.1, "r²SCAN-D4": -10.5, "LC-ωPBE-D3(BJ)": -14.6}, "in_another_continuum": {"ωB97M-V in C-PCM": -14.8}}], "free_energy's_parts_kJ_per_mol": {"ωB97M-V energy in a vacuum": 40.9, "ωB97M-V SMD solvation": -14.3, "B3LYP-D4 nuclear motion, with spin and symmetry": 56.2, "total with no outer waters": 82.8}, "species": [{"species": "[ReO₂F₃(HF)]", "spin": "singlet", "coordination_number": 6, "shape": "distorted octahedral", "opposite_each_other": ["F and F", "HF and O"], "bonds_to_the_centre": [{"donor": "F", "B3LYP-D4_lengths_Å": [1.875, 1.875, 1.913], "ωB97M-V_bond_orders": [0.64, 0.64, 0.55]}, {"donor": "HF", "B3LYP-D4_lengths_Å": [2.532], "ωB97M-V_bond_orders": [0.09]}, {"donor": "O", "B3LYP-D4_lengths_Å": [1.673, 1.691], "ωB97M-V_bond_orders": [1.82, 1.75]}], "ωB97M-V_charges_e": {"Re": 2.4, "F, on average": -0.51, "HF": 0.06, "O, on average": -0.46}, "most_positive_proton": {"on": "F", "ωB97M-V_charge_e": 0.525, "B3LYP-D4_bond_length_Å": 0.944}, "ωB97M-V_levels_eV": {"highest filled": -12.788, "lowest empty": -1.882}, "ωB97M-V_dipole_D": 3.7, "ωB97M-V_SMD_solvation_energy_kJ_per_mol": -43.2, "CCSD_T1_diagnostic": 0.0212, "B3LYP-D4_zero_point_energy_kJ_per_mol": 63.9, "symmetry_number": 1, "searched": {"relaxations by the learned potential": 176, "constitutions ranked by DFT": 5, "forms that DFT began to relax": 10}}, {"species": "HF", "spin": "singlet", "most_positive_proton": {"on": "F", "ωB97M-V_charge_e": 0.511, "B3LYP-D4_bond_length_Å": 0.936}, "ωB97M-V_most_negative_donor's_charge_e": -0.51, "ωB97M-V_levels_eV": {"highest filled": -14.327, "lowest empty": 2.126}, "ωB97M-V_dipole_D": 2.17, "ωB97M-V_SMD_solvation_energy_kJ_per_mol": -17.9, "CCSD_T1_diagnostic": 0.01, "B3LYP-D4_zero_point_energy_kJ_per_mol": 23.4, "symmetry_number": 1, "searched": {"relaxations by the learned potential": 88, "constitutions ranked by DFT": 1, "forms that DFT began to relax": 1}, "its_clusters_with_outer_waters": [{"hydrogen_bonds_given_to_the_outer_waters": 1, "hydrogen_bonds_taken_from_them": 2, "ωB97M-V_charge_on_them_e": 0.17, "ωB97M-V_chemical_potential_less_that_with_no_outer_waters_kJ_per_mol": -12.1}, {"hydrogen_bonds_given_to_the_outer_waters": 1, "hydrogen_bonds_taken_from_them": 1, "ωB97M-V_charge_on_them_e": 0.16, "ωB97M-V_chemical_potential_less_that_with_no_outer_waters_kJ_per_mol": -9.1}, {"hydrogen_bonds_given_to_the_outer_waters": 1, "hydrogen_bonds_taken_from_them": 2, "ωB97M-V_charge_on_them_e": 0.17, "ωB97M-V_chemical_potential_less_that_with_no_outer_waters_kJ_per_mol": -8.6}]}, {"species": "[ReOF₅(H₂O)]", "spin": "singlet", "coordination_number": 7, "shape": "pentagonal bipyramidal", "opposite_each_other": ["F and O"], "bonds_to_the_centre": [{"donor": "F", "B3LYP-D4_lengths_Å": [1.894, 1.894, 1.904, 1.904, 1.915], "ωB97M-V_bond_orders": [0.67, 0.67, 0.64, 0.64, 0.54]}, {"donor": "O", "B3LYP-D4_lengths_Å": [1.676], "ωB97M-V_bond_orders": [1.91]}, {"donor": "H₂O", "B3LYP-D4_lengths_Å": [2.17], "ωB97M-V_bond_orders": [0.4]}], "ωB97M-V_charges_e": {"Re": 2.53, "F, on average": -0.49, "O": -0.35, "H₂O": 0.28}, "most_positive_proton": {"on": "O", "ωB97M-V_charge_e": 0.461, "B3LYP-D4_bond_length_Å": 0.978}, "ωB97M-V_levels_eV": {"highest filled": -13.337, "lowest empty": -2.345}, "ωB97M-V_dipole_D": 9.02, "ωB97M-V_SMD_solvation_energy_kJ_per_mol": -75.4, "CCSD_T1_diagnostic": 0.0209, "B3LYP-D4_zero_point_energy_kJ_per_mol": 108.1, "symmetry_number": 1, "searched": {"relaxations by the learned potential": 352, "constitutions ranked by DFT": 6, "forms that DFT began to relax": 8}, "other_forms": [{"form": "[ReOF₅]", "spin": "singlet", "shape": "octahedral", "donors": {"F": 5, "O": 1}, "free_energy_above_it_with_no_outer_waters_kJ_per_mol": {"ωB97M-V": -3.4, "PBE0-D3(BJ)": -10.1, "r²SCAN-D4": -5.4, "LC-ωPBE-D3(BJ)": -13.4}}], "B3LYP-D4_harmonic_wavenumbers_cm⁻¹": "118 152 165 196 237 283 284 310 317 343 363 414 477 530 554 586 606 632 655 860 1046 1551 3655 3734", "B3LYP-D4_atoms_Å": "Re 0.000 0.000 0.000; F -1.398 -0.953 -0.873; F 0.809 0.028 1.723; F -0.412 0.982 -1.566; F -1.451 0.854 0.913; F 0.983 1.616 0.094; O 1.209 -0.955 -0.660; O -0.643 -1.695 1.193; H -0.987 -2.443 0.665; H 0.050 -2.041 1.790", "forms_compared_with_outer_waters": {"about": "Each is from its own search, and as DFT left it. Their free energies are by ωB97M-V and the learned potential's vibrations, and are unsure by about 10 kJ/mol. ", "forms": [{"form": "[ReOF₅(H₂O)]", "spin": "singlet", "shape": "pentagonal bipyramidal", "donors": {"F": 5, "O": 1, "H₂O": 1}, "free_energy_kJ_per_mol": 0}, {"form": "[ReOF₅]", "spin": "singlet", "shape": "octahedral", "donors": {"F": 5, "O": 1}, "free_energy_kJ_per_mol": 30}]}, "its_clusters_with_outer_waters": [{"hydrogen_bonds_given_to_the_outer_waters": 2, "hydrogen_bonds_taken_from_them": 1, "ωB97M-V_charge_on_them_e": 0.26, "B3LYP-D4_bonds_to_the_centre_Å": {"F": [1.909, 1.911, 1.911, 1.914, 1.927], "O": [1.678], "H₂O": [2.072]}, "ωB97M-V_chemical_potential_less_that_with_no_outer_waters_kJ_per_mol": -1.2}], "the_first_cluster's_B3LYP-D4_atoms_Å": "Re 0.000 0.000 0.000; F -1.471 1.078 -0.579; F 0.637 -1.791 -0.176; F -0.074 1.525 1.150; F -1.315 -0.803 1.157; F 1.271 -0.289 1.398; O 1.103 0.669 -1.073; O -0.994 -0.945 -1.553; H -1.356 -0.288 -2.261; H -0.411 -1.624 -2.103; O 0.376 -2.382 -3.089; H 0.299 -1.828 -3.917; H 0.036 -3.265 -3.300; O -0.733 -0.510 -7.506; H -0.881 -1.391 -7.883; H -1.620 -0.216 -7.173; O 0.261 -0.513 -4.971; H 1.152 -0.091 -4.874; H 0.029 -0.553 -5.932; O -3.509 -2.324 -1.069; H -2.598 -1.974 -1.077; H -3.413 -3.266 -1.278; O -4.858 -1.575 -5.655; H -4.686 -1.359 -4.697; H -4.535 -2.480 -5.782; O -7.487 -1.172 -6.440; H -8.049 -1.396 -5.683; H -6.567 -1.337 -6.125; O 5.032 -3.307 -3.205; H 4.987 -4.149 -2.725; H 4.996 -3.560 -4.141; O -1.721 0.507 -3.539; H -0.960 0.215 -4.124; H -1.605 1.459 -3.394; O -3.041 0.413 -6.361; H -2.712 0.600 -5.464; H -3.693 -0.313 -6.221; O 2.701 0.495 -4.315; H 3.392 0.436 -4.992; H 2.914 -0.223 -3.662; O -4.296 -0.689 -3.184; H -3.444 -0.235 -3.346; H -4.096 -1.324 -2.458; O 3.025 -1.513 -2.495; H 3.704 -2.177 -2.751; H 2.163 -1.957 -2.627"}], "notes_on_the_results": {"doubts": ["[ReOF₅(H₂O)]: Other clusters with outer waters were dropped as DFT relaxed them (in 2 attempts, a hydroxide or hydronium ion split off), so any that lasted may be untypical."]}, "run_times": ["a search by a learned potential (OrbMol-v2, with a cheap continuum), with single points and forces by B3LYP-D4 in C-PCM water in PySCF, 2 runs (10 to 11 atoms): 91 to 94 s each on 8 vCPUs (AMD EPYC, Intel Xeon).", "relaxation of the likeliest forms by B3LYP-D4 in C-PCM water, in PySCF, 2 runs (10 to 11 atoms): 222 to 248 s each on 8 vCPUs (AMD EPYC, Intel Xeon).", "a search by a learned potential (OrbMol-v2, with a cheap continuum), with single points by B3LYP-D4 in C-PCM water in PySCF, 3 runs (2 to 10 atoms): 18 to 82 s each on 8 vCPUs (AMD EPYC).", "relaxation of the likeliest forms by B3LYP-D4 in C-PCM water, in PySCF, 2 runs (2 to 3 atoms): 16 to 17 s each on 4 vCPUs (AMD EPYC).", "vibrations by B3LYP-D4 in C-PCM water, in PySCF, 5 runs (2 to 10 atoms): 5 to 202 s each on 4 vCPUs (AMD EPYC).", "def2-TZVPD single points in PySCF, in four functionals in SMD water, and in ωB97M-V also in C-PCM and a vacuum, 10 runs (2 to 10 atoms): 9 to 252 s each on 4 vCPUs (AMD EPYC, Intel Xeon).", "a search of outer waters by a learned potential (OrbMol-v2, with a cheap continuum), 7 runs (38 to 46 atoms): 374 to 1,065 s each on 32 vCPUs (AMD EPYC, Intel Xeon).", "relaxation with outer waters by B3LYP-D4 in C-PCM water, in PySCF, 8 runs (38 to 46 atoms): 313 to 2,592 s each on 16 vCPUs (AMD EPYC, Intel Xeon).", "a search of outer waters by a learned potential (OrbMol-v2, with a cheap continuum), with a closed-shell stand-in for the centre, 3 runs (43 to 46 atoms): 741 to 1,193 s each on 32 vCPUs (AMD EPYC).", "vibrations with outer waters by B3LYP-D4 in C-PCM water, in PySCF, 5 runs (38 to 46 atoms): 856 to 2,335 s each on 32 vCPUs (AMD EPYC).", "def2-TZVPD single points in PySCF, in three functionals in SMD water, 3 runs (38 atoms): 551 to 857 s each on 8 vCPUs (AMD EPYC, Intel Xeon).", "def2-TZVPD single points in PySCF, in three functionals in SMD water, 2 runs (43 to 46 atoms): 1,247 to 1,402 s each on 16 vCPUs (AMD EPYC)."]}